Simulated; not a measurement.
{"formula": "CoS", "space_group": "P6_3/m", "property": "magnetocrystalline anisotropy and orbital moments", "method": {"name": "r²SCAN with spin–orbit coupling, in the projected form, by second variation, summed by tetrahedra, without the spins' canting", "program": "dft", "known_error": "On 20 ferromagnetic metals in our tests, given their measured structures and orders, it had the measured easy direction for 16 and the anisotropy constant within a factor of two for 10, but another order can reverse its sign. r²SCAN has no unique form for spins that can tilt. On 60 random magnets with small cells, in the DFT code but with smearing, older PAW data and coarser k-meshes, the spin–orbit part in its multicollinear form, which we trust less, differed from the projected form's by a median of 21%, and had the other sign for 6."}, "notes": ["In the calculated order, spins are opposed in all of the Co–Co pairs at 2.58 Å and in none at 3.68 Å. The real crystal's pattern can be another.", "The anisotropy is for 0 K, and includes the dipolar energy. We haven't tested the orbital moments against measurements.", "The remaining notes are on the crystal's structure and ground state.", "Without a U, r²SCAN can turn an insulating sulfide or selenide with moments into a metal, as r²SCAN did GaV₄S₈ in our tests, though most such metals had no gap in HSE06 either.", "r²SCAN can give a metal moments that are too large, or that the real one lacks, and can choose the wrong order."], "caution": "The crystal's structure or ground state is in some doubt; see the notes after the results.", "structure": {"cell": {"a": 8.368, "c": 3.682}, "sites": [["Co", "6h", 0.0462, 0.4231, 0.25], ["S", "6h", 0.1028, 0.7092, 0.25]], "relaxed_in": "r²SCAN", "starting_structure": "a calculated one from the Alexandria database"}, "values": {"anisotropy_constant_MJ_per_m3": 0.43, "anisotropy_energy_meV_per_magnetic_atom": 0.1, "easy_axis": "c", "direction_is_clear_of_the_k_point_error": true, "orbital_moments_μB": {"spins along c": {"Co": 0.069}, "spins along a": {"Co": 0.072}}}, "ground_state": {"method": "r²SCAN", "program": "dft", "energy_above_hull_meV_per_atom": 129, "magnetic_order": "antiferromagnetic"}, "notes_on_the_results": {"notes": ["Spin–orbit coupling is added to the collinear state by second variation. In r²SCAN the spin moments within atomic spheres are Co ±1.50 μB.", "The easy axis is c. Spins at right angles to it, along a, cost 0.101 meV per magnetic atom more, so K = 0.43 MJ/m³, to within about 0.01 from the k-points and how they are summed.", "In meV per magnetic atom, the energy along a less that along c is made of +0.107 from spin–orbit coupling in second variation with smearing, −0.005 from removing the smearing and −0.001 from the dipolar fields between the atoms (without a sample's shape). Half the change in each element's spin–orbit energy is Co +0.137, S −0.030. That splits what two elements cause together equally between them, and would add up to the first part if second order were exact.", "Orbital moments are means over a site's atoms, projected on orthogonalised (Löwdin) atomic orbitals, in second variation, and positive where parallel to the atom's spin.", "The dipolar part is summed over the spin density of the run without spin–orbit coupling. It leaves out each atom's field on itself, taking an atom to be all the points that lie nearest to it. With touching spheres as the atoms, it would be −0.002 meV per magnetic atom, in place of −0.001.", "In its projected form, r²SCAN sees the spin density only along the direction that is being tested, so a tilt of the spins away from that direction has no exchange field. Symmetry lets the spins cant when they lie along some of these directions. The projected form leaves out the energy of that canting, which can exceed the whole anisotropy, and reverse its sign.", "The finest k-mesh has 2,000 points. The directions' energies are summed on it by tetrahedra, which have no smearing but converge more slowly with the k-mesh. The density, the spin and orbital moments and the elements' shares have a Gaussian smearing of 0.1 eV. The PAW data and the cutoff, of 561 eV, are the defaults of the DFT code.", "The remaining notes are on the crystal's structure and ground state.", "The crystal lies 129 meV per atom above another structure of this formula, one from our own calculations in space group F-43m."]}, "run_times": {"this_property": ["r²SCAN single point (12 atoms, 250 k-points, spin-polarised): 78 s on 4 vCPUs (Intel Xeon).", "NumPy and SciPy, dipolar sum over the spin density: 12 s on 4 vCPUs (Intel Xeon).", "r²SCAN single point with force-theorem magnetic anisotropy, continued from the converged state (12 atoms, 250 k-points, 2,000-point k-mesh for the non-self-consistent bands, spin-polarised): 6.3 min on 4 vCPUs (Intel Xeon).", "Together these used 31 vCPU-minutes."]}}